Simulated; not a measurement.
{"formula": "BaMgB2O5", "space_group": "C2", "property": "Bader charges", "method": {"name": "r²SCAN, with Bader's analysis of the density", "program": "our DFT code", "known_error": "In our tests on over 100 crystals, our DFT code's and VASP's mean charges of an element differed by 0.01 e in the median, and by about 0.3 e at most, in perchlorates, where our DFT code's match a calculation with all the electrons."}, "notes": ["A Bader charge is not an oxidation state: in a salt it's usually smaller, and in an alloy it also counts how the atoms share the space.", "Our own script averages the atoms' charges, and gives any maximum of the density on a bond between two like atoms of a non-metal or metalloid to those atoms.", "The remaining notes are on the crystal's structure and ground state.", "The gap in r²SCAN is typically 20 to 30% too narrow, by our tests."], "structure": {"cell": {"a": 6.405, "b": 9.217, "c": 4.037, "beta": 97.75}, "sites": [["Ba", "2a", 0, 0, 0], ["Mg", "2b", 0, 0.4032, 0.5], ["B", "4c", 0.1725, 0.6931, 0.3741], ["O", "2b", 0, 0.7618, 0.5], ["O", "4c", 0.1979, 0.2793, 0.7798], ["O", "4c", 0.2067, 0.5485, 0.4127]], "relaxed_in": "r²SCAN", "starting_structure": "a calculated one, made by putting other elements into a structure from the Materials Project or the Crystallography Open Database and relaxing it with the learned potential PET-OMat"}, "values": {"mean_charges_e": {"Ba": 1.66, "Mg": 1.76, "B": 2.41, "O": -1.65}, "mean_basin_volumes_Å3": {"Ba": 23.8, "Mg": 5.4, "B": 1.7, "O": 17.1}}, "ground_state": {"method": "r²SCAN", "program": "our DFT code", "energy_above_hull_meV_per_atom": 25, "magnetic_order": "none"}, "notes_on_the_results": {"notes": ["The remaining notes are on the crystal's structure and ground state.", "The crystal lies 25 meV per atom above another structure of this formula, one built by analogy with a form of SrMgB₂O₅, in space group P2_1/c."]}, "run_times": {"this_property": ["Our DFT code, r²SCAN single point with Bader charges (9 atoms, 324 k-points): 25 s on 4 vCPUs (AMD EPYC)."]}}